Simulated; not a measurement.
{"formula": "Ba2YGaTe5", "space_group": "Cmc2_1", "property": "an insulator's quasiparticle gap, as photoemission measures it", "method": {"name": "a repeat of G₀W₀, starting from the crystal as relaxed in r²SCAN+rVV10", "program": "VASP 6.6.1", "settings": {"start": "r²SCAN"}, "as_run": ["G₀W₀ was repeated only on a coarser k-mesh and with the smaller bases, with no estimate of the repeat's own error. The corrections for finer meshes and for the largest basis are our DFT code's in both results, and are unchecked."], "by_quantity": ["band gap, least direct gap: G₀W₀ from r²SCAN"], "the_first_calculation_in_general": "One step of many-body perturbation theory corrects a starting functional's band edges for screened exchange and correlation. Excitons, phonons and spin–orbit coupling, which usually lower absorption edges, are left out. Started from r²SCAN it averaged 0.1 eV above 24 simple solids' measured gaps, and started from HSE06 0.3, scattering by 0.2. From r²SCAN, shallow filled d levels left gaps too narrow, by 1.4 eV in CuCl and 0.5 in ZnO, probably partly because our basis is incomplete. Our DFT code calculates the quasiparticle levels. Our own scripts extrapolate them in plane waves and k-points, interpolate the corrections onto the crystal's denser bands, and for heavy atoms may estimate spin–orbit coupling from its effect in r²SCAN."}, "notes": ["VASP repeated G₀W₀ from r²SCAN on the ground state's structure, with its own PAW files, on 3 k-points. VASP also repeated the runs that extrapolate the basis, up to a cutoff of 165 eV in the screening, on a coarse mesh. The corrections for finer meshes and higher cutoffs are our DFT code's."], "caution": "Some of these results are doubtful; see the notes after them.", "values": {"band_gap_by_G₀W₀_from_r²SCAN_in_eV": 1.55, "least_direct_gap_by_G₀W₀_from_r²SCAN_in_eV": 1.55, "excess_of_the_least_direct_gap_over_the_band_gap_by_G₀W₀_from_r²SCAN_in_eV": 0}, "structure": {"cell": {"a": 4.467, "b": 20.16, "c": 14.149}, "sites": [["Ba", "4a", 0, 0.1215, 0], ["Ba", "4a", 0, 0.1268, 0.3612], ["Y", "4a", 0, 0.204, 0.6625], ["Ga", "4a", 0, 0.4405, 0.2609], ["Te", "4a", 0, 0.0439, 0.653], ["Te", "4a", 0, 0.2969, 0.0175], ["Te", "4a", 0, 0.3126, 0.3168], ["Te", "4a", 0, 0.3518, 0.6795], ["Te", "4a", 0, 0.4984, 0.9207]], "relaxed_in": "r²SCAN+rVV10", "starting_structure": "a measured one from the Crystallography Open Database"}, "notes_on_the_results": {"notes": ["Band gap by G₀W₀: 1.55 eV with VASP's runs in place of those of our DFT code, against 1.48 from our DFT code alone.", "G₀W₀ was repeated only on a coarser k-mesh and with the smaller bases, with no estimate of the repeat's own error. The corrections for finer meshes and for the largest basis are our DFT code's in both results, and are unchecked."]}, "run_times": {"this_calculation": ["VASP, G₀W₀@r²SCAN quasiparticle energies with their ground state, 3 runs (18 atoms, 3 k-points): from 31 min (1,740 bands, 105 eV screening cutoff) to 90 min (3,240 bands, 165 eV screening cutoff) on 60 vCPUs, summing to 3.2 h."]}}